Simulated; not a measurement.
{"formula": "CrHCl4", "space_group": "C2/c", "property": "band gap", "method": {"name": "HSE06, without phonons or spin–orbit coupling", "program": "dft", "known_error": "In our tests on 44 magnetic insulators of 3d metals, HSE06 missed the measured gap, mostly an edge of absorption, by 0.7 eV on average, and was usually too wide."}, "notes": ["Whether the gap is direct is judged in the zone of the magnetic cell, which is twice as large as the crystal's primitive cell and folds its bands.", "Excitations within a partly filled d shell can absorb light far below this gap.", "The remaining notes are on the crystal's structure and ground state.", "r²SCAN+U+rVV10 can choose the wrong magnetic order, or give one to a crystal that really has none."], "caution": "The crystal's structure or ground state is in some doubt; see the notes after the results.", "structure": {"cell": {"a": 5.575, "b": 16.614, "c": 6.023, "beta": 94.2}, "sites": [["Cr", "4e", 0, 0.0514, 0.25], ["H", "4e", 0, 0.6461, 0.25], ["Cl", "8f", 0.2322, 0.0492, 0.5901], ["Cl", "8f", 0.2502, 0.1525, 0.1174]], "relaxed_in": "r²SCAN+U+rVV10 (U = 1 eV on Cr)", "starting_structure": "a calculated one from the Alexandria database"}, "values": {"band_gap_eV": 4.11, "gap_type": "indirect, but nearly direct", "least_direct_gap_eV": 4.12, "sizes_of_the_largest_moments_within_atomic_spheres_μB": {"Cr": 2.76}}, "ground_state": {"method": "r²SCAN+U+rVV10", "program": "dft", "energy_above_hull_meV_per_atom": 60, "band_gap_eV": 2.87, "magnetic_order": "antiferromagnetic", "kind_of_order_is_decided_in_this_method": false}, "notes_on_the_results": {"notes": ["The remaining notes are on the crystal's structure and ground state.", "The magnetic order is undecided, since the lowest states are too close to rank with confidence.", "The gap depends on the order: in r²SCAN+U+rVV10 and on the same k-points, another state, with a net moment of 3.0 μB per formula unit, has a gap that is 0.21 eV narrower."]}, "run_times": {"this_property": ["HSE06 single point with band energies (24 atoms, 18 k-points, bands at 9 k-points, spin-polarised): 73 s on 32 vCPUs (Intel Xeon)."]}}